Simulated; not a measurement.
{"title": "A matched pair for the selective deposition of HfO₂: HfCl₄, with SiMe₃(NMe₂) as the inhibitor, on H-terminated Si and on SiO₂", "precursor": "HfCl₄ [hafnium tetrachloride]", "inhibitor": "SiMe₃(NMe₂) [(dimethylamino)trimethylsilane]", "co-reactant": "H₂O [water]", "series": ["Selective deposition: HfCl₄ [hafnium tetrachloride], after SiMe₃(NMe₂) [(dimethylamino)trimethylsilane], on two surfaces. The first is each member in turn, and the second is amorphous SiO₂ with 4.1 OH per nm²", "Selective deposition: each precursor, after SiMe₃(NMe₂) [(dimethylamino)trimethylsilane], on two surfaces. The first is Si(100)-(2×1), with one H on each dimer atom, and the second is amorphous SiO₂ with 4.1 OH per nm²", "Selective deposition: HfCl₄ [hafnium tetrachloride], after each inhibitor, on two surfaces. The first is Si(100)-(2×1), with one H on each dimer atom, and the second is amorphous SiO₂ with 4.1 OH per nm²"], "method": "Plane-wave PAW DFT, on periodic slabs. Learned potentials quenched any glass and proposed the poses and paths, and r²SCAN+rVV10 refined the lowest, so it gives the structures, bond lengths and charges. The other functionals' energies are single points on those structures, with hybrids only where the slab has a gap. A lower pose or path may exist, and only a few sorts of first reaction were searched. On a layer those were up to three sorts at what is left of the surface, and one attack on the inhibitor.", "known_errors": "Such calculations failed our test of whether they predict a measured selectivity. A kinetic rule, which we fixed beforehand, turned their energies into a call of growth on one surface, on the other, or with no selectivity. It was right for 22 of 50 published cases (44%), where always saying “no selectivity” is right for 25. Of the 25 selective cases it got 6 and had 3 backwards, and it called 9 of the other 25 selective. Where all the functionals agreed it was right for 19 of 38. On 24 further cases it got 11, as does that same guess. This tests the slabs, the energies and that rule together, and says nothing of any one energy's accuracy. The simpler comparisons of rates that are given here weren't tested themselves, and neither they nor the methods' agreement should be read as a forecast of whether or where a film grows. Each surface is one small, ideal patch, which is taken to stay as it is. A rate is that of the most reactive site that was found, however scarce, so a face with few such sites can seem as reactive as one with many. Steps, grain boundaries, dirt, later reactions, the precursor's decomposition in the gas and the growth of nuclei are left out, so a ratio of first steps' rates isn't a film's selectivity. This method's transition states missed our check against measurements: r²SCAN+rVV10 put 18 of 19, mostly of small molecules on silicon and metals, lower against the gas than experiments do, and was off by 0.38 eV on average (76% of their mean size, or 3.7 decades in a rate at 250 °C), and rev-vdW-DF2 by 0.30 eV (59%). A second check judged r²SCAN+rVV10's mean errors by pass marks that we fixed beforehand. Its measurements are mostly of small molecules, and its desorptions mostly of weakly bound ones, near 200 K. The 55 free-energy barriers to desorption from metals were 22% off, mostly too high, which passes, but is no better than guessing one value for all (rev-vdW-DF2 was 30% off, mostly too low, and misses). Without Au and Ag r²SCAN+rVV10's error is 32%, which would miss. The 31 on bare oxides and graphite were 18% off, which passes (rev-vdW-DF2 was 29% off, and misses). The 20 prefactors of desorption were 1.5 decades off, mostly too high, which only just passes, but is no better than guessing one value for all. The 16 free-energy barriers to a first reaction on metals were 26% off, mostly too low, which misses (rev-vdW-DF2 was 26% off, mostly too low, and misses). The 14 free-energy barriers to a layer's decomposition on metals were 51% off, mostly too high, which misses, and is no better than guessing one value for all (rev-vdW-DF2 was 50% off, and misses). The worst was four times too high, in a perfect layer that left its fragments no free site, and 3 more layers gave no value. The 10 chances that a precursor reacts at a collision were 4.2 decades off, too high in 8, which misses, and is no better than guessing one value for all (rev-vdW-DF2 was 4.0 decades off, too high in 8, and misses). About half of those references are our estimates from the dose that saturates a face, whereas the calculation is for its best site. The 12 chances that H₂ or CH₄ reacts at a collision with a metal were 1.6 decades off, too high in 12, which passes (rev-vdW-DF2 was 1.0 decades off, too high in 10, and passes). The 43 full layers' densities were 27% off, which misses. On metals the outcome was right for 42 of 43 molecules that react on heating, and 18 of 27 that leave whole, which misses. Another 5 of its slowest cases hadn't ended. No rate was checked for a precursor of Mo, Ru or Hf, on a native oxide, or for any precursor on a layer. Our H-terminated Si(100) is taken to keep all its H, but a dimer's loss of H₂ costs only 2.2 eV on average in r²SCAN+rVV10. So a hot face has some bare dimers, whose reactions are left out, and can outweigh those that are given. The SiO₂ slab isn't in its lowest form. The values here count from the slab as it was prepared, unless they say otherwise.", "definitions": "Energies are electronic ones, in eV, with no zero-point term. A binding energy, a top and a reaction energy count from the surface and the molecule apart, and are negative where they lie lower. A reaction's top is its highest saddle, or what stands in for one, and its products may lie higher still. Its barrier is that top above the whole molecule's bound state, as it's given. No barrier was searched between that state and the gas or a path's start, so the desorption barrier is taken as the binding's size. A reaction's values are those of the site where its path was followed, and its product may lie lower at another. A table of the fastest reaction's rates takes each method's own fastest at each temperature. But on a layer each reaction's way in from the gas was followed too, and gives the top where it's the harder step. A layer's loss counts from the intact layer, with any co-reactant apart. It's that of one of the better-held molecules, so a weaker one may go sooner, and the last ones later. A method that has no value for it is given r²SCAN+rVV10's in the fates. Those and the uptakes are a freshly dosed layer's, before any co-reactant. A star marks what is bound to the surface, and ·H a molecule or ligand that has taken up a hydrogen.", "rates": {"about": "Rates are by transition-state theory, from each named method's energies on r²SCAN+rVV10's structures, with a value for each temperature. The spread is the range of the methods' logarithms. rev-vdW-DF2 and optB88-vdW are close kin, so their agreement shows little. Gases are ideal, with their translation, rigid rotation, symmetry number and spin. Calculated vibrations are r²SCAN+rVV10's harmonic ones, of the whole molecule and of the surface's light atoms that it engages. A small imaginary one counts as real, and any under 50 cm⁻¹ is raised to that. Vibrations from the clean face are r²SCAN+rVV10's harmonic ones for the same sort of state without the inhibitor, so they leave out any entropy that crowding takes. Estimated vibrations come from a rule of ours, which turns a gas's rigid motions into soft vibrations and is fitted to calculated ones, so their prefactors are only typical ones. On 919 calculated states, most of them outside that fit, it misses the free energy's thermal part by 12% on average (about 13-fold in a rate at 280 °C), and by far more with bulky ligands, so it's shifted to match a like calculated state where there is one. Every site is taken to cover 0.2 nm², to match the calculated one, to ignore its neighbours and to trap each molecule that strikes it while it's empty. Desorption follows from that by detailed balance. “At once” marks a constant over kT/h, about 10¹³ s⁻¹, where this theory fails and no spread is given. A reaction's rate is how fast an unreacted site is converted for good, if that were its only reaction. A product can fall back until its by-product leaves, or until a further step uses it up, which is assumed to take a second. Only the time that a site spends unreacted is counted, so a rate can exceed that step's. A layer's group that leaves as a molecule counts as lost only once it's in the gas. The rate includes the wait for a molecule, so it can't exceed the collisions, and methods that all reach that limit may still differ on the barrier. Tunnelling, other conformers and a weakly bound molecule's free gliding are left out, so the spread isn't the whole error. These are single steps on an ideal face, and not rates of growth.", "celsius": [150, 250, 350], "pressures_Pa": {"precursor": 10, "inhibitor": 100, "co-reactant": 100}}, "surfaces": {"H-terminated Si": {"is": "Si(100)-(2×1), with one H on each dimer atom", "note": "This is the flat monohydride, whereas a wafer that was last cleaned in HF is rougher and richer in H.", "slab's_band_edges_from_the_vacuum_eV": {"r²SCAN+rVV10": {"highest_filled": -5.24, "lowest_empty": -3.56}, "HSE06-D3(BJ)": {"highest_filled": -5.49, "lowest_empty": -3.37}}}, "SiO₂": {"is": "amorphous SiO₂ with 4.1 OH per nm²", "note": "This is one patch of 1.5 nm² of one glass, whose sites differ from each other and from other patches'. It has strained small rings, and hollows about 5 Å deep.", "slab's_band_edges_from_the_vacuum_eV": {"r²SCAN+rVV10": {"highest_filled": -8.15, "lowest_empty": -1.93}, "HSE06-D3(BJ)": {"highest_filled": -9.09, "lowest_empty": -1.75}}}}, "precursor_on_the_clean_surfaces": {"H-terminated Si": {"cell": "1.18 nm², 80 atoms before the gas, 2×2 k-points and 510 eV", "whole_molecule": {"held_by": "no bond or hydrogen bond, going by distances", "shortest_distances_Å": {"its Hf to the face's H": 2.32}, "binding_energy_eV": {"r²SCAN+rVV10": -0.46, "rev-vdW-DF2": -0.42, "optB88-vdW": -0.57, "HSE06-D3(BJ)": -0.69, "ωB97M-V": -0.58, "spread": "0.27 eV (59%)"}, "vibrations": "calculated", "desorption": {"log10_prefactor_per_second_at_250_C": 16.2, "log10_rate_constant_per_second": {"r²SCAN+rVV10": [12.1, 12.9, "at once"], "rev-vdW-DF2": [12.5, "at once", "at once"], "optB88-vdW": [10.7, 11.8, 12.5], "HSE06-D3(BJ)": [9.2, 10.6, 11.5], "ωB97M-V": [10.5, 11.6, 12.4], "spread": [3.3, null, null]}}}, "fastest_reaction_by_r²SCAN+rVV10_at_250_C": {"equation": "Si–H* + HfCl₄ → Si–Cl* + HfHCl₃", "sort": "a swap of its Cl for the hydrogen of the face's Si–H", "lengths_at_its_top_Å": {"Si–H, parting": 1.91, "Si–Cl, forming": 2.27, "Hf–H, forming": 1.89}, "barrier_eV": {"r²SCAN+rVV10": 1.17, "rev-vdW-DF2": 1.11, "optB88-vdW": 1.16, "HSE06-D3(BJ)": 1.15}, "top_eV": {"r²SCAN+rVV10": 0.71, "rev-vdW-DF2": 0.69, "optB88-vdW": 0.59, "HSE06-D3(BJ)": 0.46, "ωB97M-V": 0.69, "spread": "0.25 eV (35%)"}, "reaction_energy_with_the_by_product_in_the_gas_eV": {"r²SCAN+rVV10": 1.2, "rev-vdW-DF2": 1.11, "optB88-vdW": 1.1, "HSE06-D3(BJ)": 1.09, "ωB97M-V": 1.08, "spread": "0.12 eV (10%)"}, "desorption_barrier_of_the_by_product_eV": {"r²SCAN+rVV10": 0.69, "rev-vdW-DF2": 0.59, "optB88-vdW": 0.7, "HSE06-D3(BJ)": 0.87}, "vibrations": "calculated", "log10_prefactor_per_second_at_250_C": 12.0}, "log10_rate_of_the_fastest_reaction_per_site_per_second": {"r²SCAN+rVV10": [-9.7, -7.8, -6.6], "rev-vdW-DF2": [-9.4, -7.6, -6.5], "optB88-vdW": [-8.3, -6.7, -5.6], "HSE06-D3(BJ)": [-7.8, -5.7, -4.6], "ωB97M-V": [-9.3, -7.6]}, "other_reactions": [{"equation": "Si–H* + HfCl₄ → Si–HfCl₃* + HCl", "r²SCAN+rVV10": {"top_eV": 1.24, "reaction_energy_with_the_by_product_in_the_gas_eV": 1.43}}]}, "SiO₂": {"cell": "1.45 nm², 101 atoms before the gas, 1×1 k-points and 540 eV", "whole_molecule": {"held_by": "2 bonds between its Hf and the face's O and 2 hydrogen bonds between its Cl and the face's H", "shortest_distances_Å": {"its Hf to the face's O": 2.32, "its Cl to the face's H": 2.36}, "its_most_stretched_bond": "Hf–Cl, by 6%", "bader_charge_of_the_bound_molecule_e": -0.04, "binding_energy_eV": {"r²SCAN+rVV10": -1.32, "rev-vdW-DF2": -1.03, "optB88-vdW": -1.28, "HSE06-D3(BJ)": -1.36, "ωB97M-V": -1.44, "spread": "0.41 eV (31%)"}, "vibrations": "calculated", "desorption": {"log10_prefactor_per_second_at_250_C": 17.4, "log10_rate_constant_per_second": {"r²SCAN+rVV10": [3.0, 5.7, 7.6], "rev-vdW-DF2": [8.5, 9.9], "optB88-vdW": [3.5, 6.2, 8.0], "HSE06-D3(BJ)": [2.5, 5.4, 7.3], "ωB97M-V": [1.6, 4.6, 6.7]}}}, "fastest_reaction_by_r²SCAN+rVV10_at_250_C": {"equation": "O–H* + HfCl₄ → O–HfCl₃* + HCl", "sort": "exchange of its Cl with the face's O–H", "lengths_at_its_top_Å": {"O–H, parting": 1.39, "H–Cl, forming": 1.43, "Hf–O, forming": 2.1}, "barrier_eV": {"r²SCAN+rVV10": 0.59, "rev-vdW-DF2": 0.57, "optB88-vdW": 0.59, "HSE06-D3(BJ)": 0.63, "ωB97M-V": 0.72, "spread": "0.15 eV (25%)"}, "top_eV": {"r²SCAN+rVV10": -0.73, "rev-vdW-DF2": -0.47, "optB88-vdW": -0.69, "HSE06-D3(BJ)": -0.73, "ωB97M-V": -0.72, "spread": "0.26 eV (36%)"}, "reaction_energy_with_the_by_product_in_the_gas_eV": {"r²SCAN+rVV10": -0.56, "rev-vdW-DF2": -0.43, "optB88-vdW": -0.59, "HSE06-D3(BJ)": -0.66, "ωB97M-V": -0.67, "spread": "0.24 eV (43%)"}, "desorption_barrier_of_the_by_product_eV": {"r²SCAN+rVV10": 0.5, "rev-vdW-DF2": 0.4, "optB88-vdW": 0.49, "HSE06-D3(BJ)": 0.43, "ωB97M-V": 0.49, "spread": "0.10 eV (20%)"}, "vibrations": "calculated", "log10_prefactor_per_second_at_250_C": 12.5}, "log10_rate_of_the_fastest_reaction_per_site_per_second": {"r²SCAN+rVV10": [4.2, 4.1, 4.0], "rev-vdW-DF2": [4.1, 3.7, 3.1], "optB88-vdW": [4.2, 4.1, 4.0], "HSE06-D3(BJ)": [4.2, 4.1, 4.0], "ωB97M-V": [4.1, 4.1, 4.0], "spread": [0.1, 0.4, 0.9]}}}, "inhibitor_on_the_clean_surfaces": {"H-terminated Si": {"cell": "1.18 nm², 80 atoms before the gas, 2×2 k-points and 510 eV", "whole_molecule": {"held_by": "no bond or hydrogen bond, going by distances", "shortest_distances_Å": {"its N to the face's H": 2.29}, "binding_energy_eV": {"r²SCAN+rVV10": -0.45, "rev-vdW-DF2": -0.45, "optB88-vdW": -0.61, "HSE06-D3(BJ)": -0.55, "ωB97M-V": -0.53, "spread": "0.16 eV (36%)"}, "vibrations": "calculated", "desorption": {"log10_rate_constant_per_second": {"r²SCAN+rVV10": [12.8, "at once", "at once"], "rev-vdW-DF2": [12.8, "at once", "at once"], "optB88-vdW": [10.9, 12.0, 12.8], "HSE06-D3(BJ)": [11.6, 12.6, "at once"], "ωB97M-V": [11.9, 12.8, "at once"], "spread": [1.9, null, null]}}}, "fastest_reaction_by_r²SCAN+rVV10_at_250_C": {"equation": "Si–H* + SiMe₃(NMe₂) → Si–SiMe₃* + HNMe₂", "sort": "exchange of its NMe₂ with the face's Si–H", "lengths_at_its_top_Å": {"Si–H, parting": 2.41, "H–N, forming": 1.02, "Si–Si, forming": 2.81}, "barrier_eV": {"r²SCAN+rVV10": 1.22, "rev-vdW-DF2": 1.15, "optB88-vdW": 1.23, "HSE06-D3(BJ)": 1.08, "ωB97M-V": 1.31, "spread": "0.23 eV (19%)"}, "top_eV": {"r²SCAN+rVV10": 0.77, "rev-vdW-DF2": 0.7, "optB88-vdW": 0.62, "HSE06-D3(BJ)": 0.53, "ωB97M-V": 0.78, "spread": "0.25 eV (32%)"}, "reaction_energy_with_the_by_product_in_the_gas_eV": {"r²SCAN+rVV10": 0.11, "rev-vdW-DF2": 0.04, "optB88-vdW": 0.01, "HSE06-D3(BJ)": -0.16, "ωB97M-V": 0.1, "spread": "0.27 eV (245%)"}, "desorption_barrier_of_the_by_product_eV": {"r²SCAN+rVV10": 0.29, "rev-vdW-DF2": 0.29, "optB88-vdW": 0.38, "HSE06-D3(BJ)": 0.33, "ωB97M-V": 0.33, "spread": "0.09 eV (31%)"}, "vibrations": "calculated", "log10_prefactor_per_second_at_250_C": 11.1}, "log10_rate_of_the_fastest_reaction_per_site_per_second": {"r²SCAN+rVV10": [-12.6, -10.4, -8.8], "rev-vdW-DF2": [-11.7, -9.6, -8.2], "optB88-vdW": [-10.9, -8.9, -7.6], "HSE06-D3(BJ)": [-9.7, -8.0, -6.9], "ωB97M-V": [-12.7, -10.4, -8.9], "spread": [3.0, 2.4, 2.0]}, "other_reactions": [{"equation": "Si–H* + SiMe₃(NMe₂) → Si–NMe₂* + SiHMe₃", "r²SCAN+rVV10": {"top_eV": 0.92, "reaction_energy_with_the_by_product_in_the_gas_eV": -0.03}}, {"equation": "SiMe₃(NMe₂) → SiMe₃* + NMe₂*, opening one of the face's Si–Si bonds", "r²SCAN+rVV10": {"top_eV": 1.59, "reaction_energy_eV": 0.04}}]}, "SiO₂": {"cell": "1.45 nm², 101 atoms before the gas, 1×1 k-points and 540 eV", "whole_molecule": {"held_by": "1 hydrogen bond between its N and the face's H", "shortest_distances_Å": {"its N to the face's H": 1.61}, "its_most_stretched_bond": "Si–N, by 3%", "bader_charge_of_the_bound_molecule_e": 0.12, "binding_energy_eV": {"r²SCAN+rVV10": -1.08, "rev-vdW-DF2": -1.06, "optB88-vdW": -1.3, "HSE06-D3(BJ)": -1.18, "ωB97M-V": -1.06, "spread": "0.24 eV (22%)"}, "vibrations": "calculated", "desorption": {"log10_prefactor_per_second_at_250_C": 18.4, "log10_rate_constant_per_second": {"r²SCAN+rVV10": [6.5, 8.8, 10.3], "rev-vdW-DF2": [9.0, 10.5], "optB88-vdW": [4.0, 6.7, 8.6], "HSE06-D3(BJ)": [5.4, 9.6], "ωB97M-V": [6.9, 9.1, 10.6]}}}, "fastest_reaction_by_r²SCAN+rVV10_at_250_C": {"equation": "O–H* + SiMe₃(NMe₂) → O–SiMe₃* + HNMe₂", "doubts": ["Some of these results are doubtful; see the notes after them."], "sort": "exchange of its NMe₂ with the face's O–H", "lengths_at_its_top_Å": {"O–H, parting": 2.16, "H–N, forming": 1.02, "Si–O, forming": 1.93}, "barrier_eV": {"r²SCAN+rVV10": 0.45, "rev-vdW-DF2": 0.48, "optB88-vdW": 0.43, "HSE06-D3(BJ)": 0.54, "ωB97M-V": 0.38, "spread": "0.16 eV (36%)"}, "top_eV": {"r²SCAN+rVV10": -0.64, "rev-vdW-DF2": -0.59, "optB88-vdW": -0.87, "HSE06-D3(BJ)": -0.64, "ωB97M-V": -0.68, "spread": "0.28 eV (44%)"}, "reaction_energy_with_the_by_product_in_the_gas_eV": {"r²SCAN+rVV10": -0.99, "rev-vdW-DF2": -0.92, "optB88-vdW": -1.02, "HSE06-D3(BJ)": -1.01, "ωB97M-V": -1.0, "spread": "0.10 eV (10%)"}, "desorption_barrier_of_the_by_product_eV": {"r²SCAN+rVV10": 0.51, "rev-vdW-DF2": 0.47, "optB88-vdW": 0.66, "HSE06-D3(BJ)": 0.54, "ωB97M-V": 0.54, "spread": "0.19 eV (37%)"}, "vibrations": "calculated", "log10_prefactor_per_second_at_250_C": 12.1, "notes_on_the_results": {"doubts": ["An approximate top stands in for its transition state, so its rate is rough.", "Its top is a saddle that a separate search of ours found, and wasn't converged again here."]}}, "log10_rate_of_the_fastest_reaction_per_site_per_second": {"r²SCAN+rVV10": [4.4, 3.3, 2.6], "rev-vdW-DF2": [3.8, 2.8, 2.2], "optB88-vdW": [5.2, 4.4], "HSE06-D3(BJ)": [4.1, 3.3, 2.6], "ωB97M-V": [4.8, 3.7, 2.9]}}}, "inhibitor_layers": {"H-terminated Si": {"no_layer": "No layer was built, since by r²SCAN+rVV10 the whole molecule leaves within a second even at 100 °C, and no reaction that was found would leave a lasting product within an hour at 1 kPa and up to 400 °C."}, "SiO₂": {"form": "a layer of SiC₃H₉ from SiMe₃(NMe₂), held by Si–O bonds, in place of some of the face's H (SiMe₃(NMe₂) + H* → SiC₃H₉* + C₂H₇N)", "molecules_in_the_cell": 4, "molecules_per_nm2": 2.8, "height_Å": 3.1, "bonds_to_the_face": {"Si–O": {"for_each_molecule": 1.0, "mean_Å": 1.67}}, "share_of_the_face_hidden_from_above": 0.79, "widest_opening_from_above_Å": 3.2, "face's_protons_left_in_the_cell": {"O–H": 2}, "energy_of_adding_the_first_eV": {"r²SCAN+rVV10": -1.06, "rev-vdW-DF2": -0.97, "optB88-vdW": -1.11, "HSE06-D3(BJ)": -1.12, "ωB97M-V": -1.06, "spread": "0.15 eV (14%)"}, "loss_by_heat": {"equation": "C₃H₉OSi* + H* → C₃H₁₀OSi", "doubts": ["Some of these results are doubtful; see the notes after them."], "top_eV": {"r²SCAN+rVV10": 1.49, "rev-vdW-DF2": 1.39, "optB88-vdW": 1.46, "HSE06-D3(BJ)": 1.59, "ωB97M-V": 1.52, "spread": "0.20 eV (13%)"}, "reaction_energy_with_the_by_product_in_the_gas_eV": {"r²SCAN+rVV10": 2.16, "rev-vdW-DF2": 1.95, "optB88-vdW": 2.21, "HSE06-D3(BJ)": 2.31, "ωB97M-V": 2.17, "spread": "0.36 eV (17%)"}, "vibrations": "calculated and estimated", "log10_rate_per_molecule_per_second": {"r²SCAN+rVV10": [-5.6, -1.4, 1.1], "rev-vdW-DF2": [-3.7, -0.4, 1.9], "optB88-vdW": [-6.0, -1.5, 1.2], "HSE06-D3(BJ)": [-7.2, -2.5, 0.2], "ωB97M-V": [-5.7, -1.7, 0.8], "spread": [3.5, 2.1, 1.7]}, "notes_on_the_results": {"doubts": ["Its top has no imaginary vibration among the atoms that were moved, so it's very flat, or needs more of the face to move.", "A path with a saddle 0.28 eV lower was passed over, for its poorer product or its other stages.", "The step C₃H₉OSi* + H* → C₃H₁₀OSi uses up a cell's 2 remaining acidic H, so by itself it can take at most 2 of its 4 molecules, and only thins the layer.", "The layer is crowded, in that its weakest molecule gains 0.4 eV less than a lone one in r²SCAN+rVV10. Any one molecule's loss can relieve that, so a fast loss may only thin the layer."]}}, "loss_by_H₂O": {"equation": "C₃H₉Si* + H₂O → C₃H₁₀OSi + H*", "doubts": ["Some of these results are doubtful; see the notes after them."], "top_eV": {"rev-vdW-DF2": 1.15, "ωB97M-V": 1.22}, "reaction_energy_with_the_by_product_in_the_gas_eV": {"rev-vdW-DF2": 0.29, "optB88-vdW": 0.51, "HSE06-D3(BJ)": 0.46, "ωB97M-V": 0.45}, "vibrations": "calculated", "log10_rate_per_molecule_per_second": {"rev-vdW-DF2": [-12.5, -9.8], "HSE06-D3(BJ)": [-14.0, -11.0, -9.0], "ωB97M-V": [-13.4, -10.5, -8.6]}, "notes_on_the_results": {"doubts": ["The layer is crowded, in that its weakest molecule gains 0.4 eV less than a lone one in r²SCAN+rVV10. Any one molecule's loss can relieve that, so a fast loss may only thin the layer."]}}}}, "precursor_on_a_full_layer": {"SiO₂": {"note": "These take the layer as given, though r²SCAN+rVV10 doesn't show it to stay at 350 °C.", "cell": "1.45 nm², with 149 atoms in the slab and its layer, 1×1 k-points and a cutoff of 540 eV", "whole_molecule": {"held_by": "no bond or hydrogen bond, going by distances", "shortest_distances_Å": {"its Hf to an inhibitor's C": 2.93}, "height_of_its_Hf_above_the_undisturbed_layer's_highest_heavy_atom_Å": 0.3, "bader_charge_of_the_bound_molecule_e": -0.02, "binding_energy_eV": {"r²SCAN+rVV10": -0.53, "rev-vdW-DF2": -0.39, "optB88-vdW": -0.66, "HSE06-D3(BJ)": -0.67, "ωB97M-V": -0.62, "spread": "0.28 eV (53%)"}, "vibrations": "estimated", "desorption": {"log10_prefactor_per_second_at_250_C": 16.5, "log10_rate_constant_per_second": {"r²SCAN+rVV10": [11.5, 12.5, 13.1], "rev-vdW-DF2": ["at once", "at once", "at once"], "optB88-vdW": [10.0, 11.3, 12.1], "HSE06-D3(BJ)": [9.8, 11.1, 12.0], "ωB97M-V": [10.4, 11.6, 12.4]}}}, "fastest_reaction_by_r²SCAN+rVV10_at_250_C": {"equation": "O–H* + HfCl₄ → O–HfCl₃* + HCl", "doubts": ["Some of these results are doubtful; see the notes after them."], "sort": "exchange of its Cl with the face's O–H", "lengths_at_its_top_Å": {"O–H, parting": 1.55, "H–Cl, forming": 1.36, "Hf–O, forming": 2.05}, "vibrations": "calculated and from the clean face and estimated", "log10_prefactor_per_second_at_250_C": 11.6, "notes_on_the_results": {"doubts": ["Its product is a lower form that another search met, perhaps at another place, and no path to that form was searched."]}}, "other_reactions": [{"equation": "O–[C₃H₉Si]* + HfCl₄ → O–HfCl₃* + [C₃H₉Si]Cl, where the inhibitor's group is in square brackets", "doubts": ["Some of these results are doubtful; see the notes after them."], "notes_on_the_results": {"doubts": ["Its saddle wasn't followed down to the reactants and the products.", "Its product is a lower form that another search met, perhaps at another place, and no path to that form was searched."]}}]}}, "precursor_on_a_layer_with_one_molecule_missing": {"SiO₂": {"note": "These take the layer as given, though r²SCAN+rVV10 doesn't show it to stay at 350 °C.", "cell": "1.45 nm², with 137 atoms in the slab and its layer, 1×1 k-points and a cutoff of 540 eV", "whole_molecule": {"held_by": "bonding of its Hf to the face's O", "shortest_distances_Å": {"its Hf to the face's O": 2.35}, "height_of_its_Hf_above_the_undisturbed_layer's_highest_heavy_atom_Å": -0.4, "bader_charge_of_the_bound_molecule_e": -0.06, "binding_energy_eV": {"r²SCAN+rVV10": -0.91, "rev-vdW-DF2": -0.67, "optB88-vdW": -0.95, "HSE06-D3(BJ)": -0.96, "ωB97M-V": -1.04, "spread": "0.37 eV (41%)"}, "vibrations": "estimated", "desorption": {"log10_prefactor_per_second_at_250_C": 17.4, "log10_rate_constant_per_second": {"r²SCAN+rVV10": [8.5, 9.9], "rev-vdW-DF2": [9.2, 10.8, 11.9], "optB88-vdW": [5.9, 8.1, 9.6], "HSE06-D3(BJ)": [5.8, 8.0], "ωB97M-V": [4.8, 7.2, 8.8]}}}, "fastest_reaction_by_r²SCAN+rVV10_at_250_C": {"equation": "O–H* + HfCl₄ → O–HfCl₃* + HCl", "sort": "exchange of its Cl with the face's O–H", "lengths_at_its_top_Å": {"O–H, parting": 1.37, "H–Cl, forming": 1.45, "Hf–O, forming": 2.12}, "barrier_eV": {"r²SCAN+rVV10": 0.69, "rev-vdW-DF2": 0.6, "optB88-vdW": 0.62, "HSE06-D3(BJ)": 0.71, "ωB97M-V": 0.82, "spread": "0.22 eV (32%)"}, "top_eV": {"r²SCAN+rVV10": -0.22, "rev-vdW-DF2": -0.07, "optB88-vdW": -0.33, "HSE06-D3(BJ)": -0.25, "ωB97M-V": -0.23, "spread": "0.26 eV (118%)"}, "desorption_barrier_of_the_by_product_eV": {"r²SCAN+rVV10": 0.49, "rev-vdW-DF2": 0.39, "optB88-vdW": 0.46, "HSE06-D3(BJ)": 0.42, "ωB97M-V": 0.45, "spread": "0.10 eV (20%)"}, "vibrations": "calculated and from the clean face and estimated", "log10_prefactor_per_second_at_250_C": 13.1}, "log10_rate_of_the_fastest_reaction_per_site_per_second": {"r²SCAN+rVV10": [2.7, 2.1, 1.7], "rev-vdW-DF2": [1.0, 0.7, 0.6], "optB88-vdW": [3.8, 3.1, 2.6], "HSE06-D3(BJ)": [3.1, 2.5, 2.0], "ωB97M-V": [2.8, 2.2, 1.8], "spread": [2.8, 2.4, 2.0]}, "other_reactions": [{"equation": "O–[C₃H₉Si]* + HfCl₄ → O–HfCl₃* + [C₃H₉Si]Cl, where the inhibitor's group is in square brackets", "r²SCAN+rVV10": {"top_eV": 0.65}}]}}, "comparison": {"about": "These are calculated steps on ideal slabs, and no forecast of whether or where a film grows, even where the methods agree. A rule that we built on such steps called 22 of 50 published cases of selective deposition rightly (44%), where always saying “no selectivity” gets 25. What follows comes from the same states as the rates above. The precursor's uptake is how often an empty site gains it for at least a second. Where the bound molecule stays that long, every collision is assumed to count, less any that a calculated saddle before that state turns back. Otherwise it's the collisions times the chance of its likeliest reaction that leaves its central atom there. It has a range where a product can fall back or carry that atom off, or where the whole molecule, if it ignored its neighbours, would fill most sites but leaves within a second, as the further step that uses that state up takes a second or no time. Where r²SCAN+rVV10 has a by-product leave within that second, its calculated exit is the further step, and gives no range. By our own criterion the inhibitor stays where a lone molecule takes the layer's form within 100 s at 100 Pa, and then can't return to the gas within a second. A form that loses an H to a metal, or an acidic one to a bare metallic nitride's N or a metal's adsorbed O (whose hop to the metal is assumed), stays instead unless it's over 0.2 eV uphill in free energy, with that H adsorbed or gone as H₂ at 0.1 Pa, and always where we lack the H's energy. The layer is then taken to be complete, unless heat removes one of its molecules, or takes one over the top of a scission on a metal (other than a β hydrogen's), within a second, which may only thin it, and the precursor then has no rate. Nor has it where a form that wouldn't last crosses such a top, or loses one of two fragments other than H, sooner than it returns to the gas. Otherwise, where no form stays the surface is taken to be clean, though a few molecules may still break there, and where only another form does, whose layer wasn't calculated, the precursor has no rate. A layer is full by our own cut-off on what a further molecule gains, and a missing molecule's site is as it was before the inhibitor came. Further bonds, cross-links and reactions of a molecule's leftover ligands are left out, and only a few sorts of loss were searched. A form that has given off a by-product is assumed not to return, though on a hydroxylated oxide it might, by taking a neighbouring OH's proton.", "the_inhibitor's_fate": {"H-terminated Si": {"r²SCAN+rVV10": ["reacts too slowly to stay", "reacts too slowly to stay", "reacts too slowly to stay"], "rev-vdW-DF2": ["reacts too slowly to stay", "reacts too slowly to stay", "reacts too slowly to stay"], "optB88-vdW": ["reacts too slowly to stay", "reacts too slowly to stay", "reacts too slowly to stay"], "HSE06-D3(BJ)": ["reacts too slowly to stay", "reacts too slowly to stay", "reacts too slowly to stay"], "ωB97M-V": ["reacts too slowly to stay", "reacts too slowly to stay", "reacts too slowly to stay"]}, "SiO₂": {"r²SCAN+rVV10": ["stays", "stays", "is thinned by heat"], "rev-vdW-DF2": ["stays", "stays", "is thinned by heat"], "optB88-vdW": ["stays", "stays", "is thinned by heat"], "HSE06-D3(BJ)": ["stays", "stays", "is thinned by heat"], "ωB97M-V": ["stays", "stays", "is thinned by heat"]}}, "log10_of_the_precursor's_uptake_on_H-terminated Si_over_that_on_SiO₂": {"without the inhibitor": {"r²SCAN+rVV10": ["-20.1 to -13.7", "-17.1 to -11.9", "-15.0 to -10.7"], "rev-vdW-DF2": ["-19.7 to -13.4", "-16.4 to -11.3", "-13.8 to -9.5"], "optB88-vdW": ["-18.9 to -12.3", "-16.1 to -10.8", "-14.2 to -9.7"], "HSE06-D3(BJ)": ["-16.5 to -10.7", "-14.2 to -9.5", "-12.5 to -8.6"], "ωB97M-V": ["-20.3 to -13.4", "-17.3 to -11.7", "-15.1 to -10.5"], "spread": [3.8, 3.1, 2.6]}}, "at_250_C": {"the inhibitor": "By r²SCAN+rVV10, on H-terminated Si the inhibitor reacts too slowly to stay, and on SiO₂ it stays. On SiO₂ the inhibitor's own barrier is rough, as its top is no saddle. On SiO₂ heat removes a better-held molecule of the layer in very roughly 10^1 s (C₃H₉OSi* + H* → C₃H₁₀OSi, +2.2 eV), but that uses up the acidic H, and so only thins it. What that leaves can differ from the calculated gap. On SiO₂ one more molecule would still lower the free energy, by about 0.5 eV. On SiO₂ our full layer is denser than most measured trimethylsilyl layers on silica, so a real one may block far less.", "without the inhibitor": "By r²SCAN+rVV10, on H-terminated Si the precursor is taken up by reacting (Si–H* + HfCl₄ → Si–HfCl₃* + HCl), at under 10^-10 s⁻¹, or at about 10^-8 s⁻¹ if the product of another path (Si–H* + HfCl₄ → Si–Cl* + HfHCl₃), which can fall back or desorb, is used up at once. On SiO₂ the precursor is taken up by reacting (O–H* + HfCl₄ → O–HfCl₃* + HCl), at about 10^4 s⁻¹. Its calculated uptake is at least tenfold faster on SiO₂ by all 5 methods."}}, "run_times": {"about": "Measured hours of all the calculations that this pair draws on, most of which other records share. A card is a GPU.", "programs": ["dft", "dft", "PET-MAD-S 1.6.0", "simple-dftd3 1.7"], "r²SCAN+rVV10": {"core_hours": 302.59}, "rev-vdW-DF2": {"core_hours": 18.46}, "optB88-vdW": {"core_hours": 18.0}, "HSE06-D3(BJ)": {"core_hours": 8.02, "card_hours": 0.3}, "ωB97M-V": {"core_hours": 24.22, "card_hours": 0.65}, "searches, and other runs": {"core_hours": 288.1, "card_hours": 0.24}}}